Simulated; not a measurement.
{"material": "amorphous Si₀.₆Pr₀.₄O₁.₈ on SiGe₃", "family": "amorphous insulators on silicon, germanium and other cubic channels", "design": {"channel": "SiGe3", "host": "Si", "guest": "Pr", "share": 0.4, "nitrogen": 0}, "what": "one periodic stack of amorphous Si₀.₆Pr₀.₄O₁.₈ and SiGe₃(001), with two interfaces", "formula": "Pr18Ge64O97Si51", "method": "A stack is periodic, with two abrupt interfaces on SiGe₃(001), and has no native oxide, interlayer, hydrogen or fixed charge. The insulator has just enough extra anions to take the electrons of the faces' cut bonds. The channel is an unstrained, ordered cell of eight atoms, and not a random alloy. The insulator was melted and quenched between the faces by the learned potential PET-MAD, with every mass set to 25 u, under restraints that keep the channel whole, its back bonds free of anions, the anions apart and the film unpolarised. Then r²SCAN relaxed it for up to about eight steps at one k-point, with the channel's inner planes held, and lined up the two sides by the potentials at their atoms. The insulator's edges are medians over 6 cells of the glass alone, which PET-MAD quenched and r²SCAN relaxed. They are from PBE0 with 1/ε∞ of exact exchange, in one snapshot of PET-MAD's zero-point and 300 K vibrations. The channel's edges are HSE06's at r²SCAN's lattice, with the valence edge raised as spin–orbit coupling raises r²SCAN's. The code is our DFT code, but for the channel's lattice and spin–orbit shift and the glass's ε∞, which are VASP's.", "check_against_measurements": {"summary": "This method failed its check, against internal photoemission from one group on 12 channels and photoemission from seven groups on silicon. Between channels, a change in the insulator's conduction edge over the channel's valence edge was 0.68 eV off (root mean square), where 0.5 was allowed and predicting no change gives 0.70. A change of insulator was 0.69 eV off for electrons, against 0.64, and 0.87 for holes, against 0.92. Without silica, both were about twice as far off as predicting no change. Against internal photoemission, the conduction edges of insulators other than silica lay 0.5 eV too low on silicon, on average, and 0.5 eV too high on germanium. Barriers for holes were 0.7 eV too high on average, and Al₂O₃'s and HfO₂'s on silicon 0.9 to 2.3 eV too high. Nine of the alloy channels weren't compared, SiGe among them. The channel's gap, which the barrier for electrons subtracts, is unchecked, as are the density, the permittivity and the bonds.", "properties": {}}, "known_limit": "Where our DFT code holds a lanthanide's 4f shell in the core, it uses pslibrary's PAW files with an added f projector. That projector was set by agreement with VASP, so a repeat in VASP isn't wholly independent.", "caveats": ["The potential feels no long-range field, and it sets where the ions near the interface end up, and so the interface's dipole. Melting eight pairs again in r²SCAN moved their mean barriers by up to 0.7 eV, and the standard errors leave that out.", "A stack has a gap if r²SCAN gives it over 0.3 eV at its one k-point. The others are averaged in, and the mean is unsound if they are the majority.", "The learned potential treated Pr as La. DFT has Pr with its 4f shell in the core, so the edges leave out any 4f levels.", "By our own rule, a cell is partly crystallised if its cations' strongest Bragg peak is over half a perfect crystal's. Glassy ones have 0.15 to 0.4 of it, and some lie between.", "The hybrid's gaps of these glasses can miss those of real films by about 2 eV either way. Silica's is 9.9 eV against a measured 8.9 (Afanas'ev and Stesmans, 2000)."], "this_stack": {"electron_barrier_ev": 2.891, "hole_barrier_ev": 3.484, "r2scan_gap_at_one_k_point_ev": 1.131}, "mean_of_all_stacks": {"electron_barrier_ev": 3.258, "hole_barrier_ev": 3.117, "percent_with_a_gap": 90.0}, "partly_crystallised": false, "strongest_bragg_peak_of_the_cations": 0.151, "mean_atom_of_the_channel_faces": {"bonds_to_insulator_anions": 2.0, "bonds_to_insulator_cations": 0.0, "bonds_along_the_face": 0.0, "share_with_under_four_bonds": 0.0}, "largest_force_left_ev_angstrom": 0.063, "quench_ps": 14.1, "structure_from_learned_potential": {"lattice_angstrom": [[11.229, 0.0, 0.0], [0.0, 11.229, 0.0], [0.0, 0.0, 32.452]], "sites_fractional": [["Ge", 0.0286, 0.0519, 0.4399], ["Ge", 0.2637, 0.2525, 0.4411], ["Ge", 0.0288, 0.5087, 0.4279], ["Ge", 0.2325, 0.7363, 0.4264], ["Ge", 0.5357, 0.0159, 0.4367], ["Ge", 0.741, 0.2342, 0.4238], ["Ge", 0.5479, 0.5218, 0.4306], ["Ge", 0.7461, 0.7324, 0.4229], ["Ge", 0.3826, 0.1203, 0.3946], ["Ge", 0.3853, 0.6213, 0.3905], ["Ge", 0.8864, 0.1219, 0.3862], ["Ge", 0.8813, 0.6122, 0.3845], ["Si", 0.1493, 0.3735, 0.3896], ["Si", 0.1256, 0.895, 0.3931], ["Si", 0.6335, 0.3784, 0.3843], ["Si", 0.634, 0.8825, 0.3878], ["Si", 0.2525, 0.0045, 0.3487], ["Si", 0.257, 0.5027, 0.3464], ["Si", 0.756, 0.0009, 0.3453], ["Si", 0.7521, 0.4979, 0.3432], ["Ge", 0.0096, 0.2575, 0.3469], ["Ge", 0.0052, 0.7595, 0.3481], ["Ge", 0.498, 0.2512, 0.3476], ["Ge", 0.5037, 0.7561, 0.3473], ["Ge", 0.1264, 0.1236, 0.3028], ["Ge", 0.3736, 0.3764, 0.3028], ["Ge", 0.1264, 0.6236, 0.3028], ["Ge", 0.3736, 0.8764, 0.3028], ["Ge", 0.6264, 0.1236, 0.3028], ["Ge", 0.8736, 0.3764, 0.3028], ["Ge", 0.6264, 0.6236, 0.3028], ["Ge", 0.8736, 0.8764, 0.3028], ["Ge", 0.0014, 0.9986, 0.2586], ["Ge", 0.2486, 0.2514, 0.2586], ["Ge", 0.0014, 0.4986, 0.2586], ["Ge", 0.2486, 0.7514, 0.2586], ["Ge", 0.5014, 0.9986, 0.2586], ["Ge", 0.7486, 0.2514, 0.2586], ["Ge", 0.5014, 0.4986, 0.2586], ["Ge", 0.7486, 0.7514, 0.2586], ["Ge", 0.3736, 0.1236, 0.2153], ["Ge", 0.3736, 0.6236, 0.2153], ["Ge", 0.8736, 0.1236, 0.2153], ["Ge", 0.8736, 0.6236, 0.2153], ["Si", 0.1264, 0.3764, 0.2153], ["Si", 0.1264, 0.8764, 0.2153], ["Si", 0.6264, 0.3764, 0.2153], ["Si", 0.6264, 0.8764, 0.2153], ["Si", 0.2486, 0.9986, 0.173], ["Si", 0.2486, 0.4986, 0.173], ["Si", 0.7486, 0.9986, 0.173], ["Si", 0.7486, 0.4986, 0.173], ["Ge", 0.0014, 0.2514, 0.173], ["Ge", 0.0014, 0.7514, 0.173], ["Ge", 0.5014, 0.2514, 0.173], ["Ge", 0.5014, 0.7514, 0.173], ["Ge", 0.1264, 0.1236, 0.1298], ["Ge", 0.3736, 0.3764, 0.1298], ["Ge", 0.1264, 0.6236, 0.1298], ["Ge", 0.3736, 0.8764, 0.1298], ["Ge", 0.6264, 0.1236, 0.1298], ["Ge", 0.8736, 0.3764, 0.1298], ["Ge", 0.6264, 0.6236, 0.1298], ["Ge", 0.8736, 0.8764, 0.1298], ["Ge", 0.0046, 0.9958, 0.0843], ["Ge", 0.2518, 0.247, 0.084], ["Ge", 0.997, 0.5028, 0.0854], ["Ge", 0.2505, 0.7515, 0.0858], ["Ge", 0.4972, 0.9992, 0.0855], ["Ge", 0.7526, 0.2458, 0.0867], ["Ge", 0.501, 0.4977, 0.0852], ["Ge", 0.7464, 0.751, 0.0832], ["Ge", 0.3747, 0.117, 0.0385], ["Ge", 0.3709, 0.6204, 0.0431], ["Ge", 0.8703, 0.1139, 0.0424], ["Ge", 0.868, 0.6217, 0.0384], ["Si", 0.1245, 0.3763, 0.045], ["Si", 0.1372, 0.8805, 0.041], ["Si", 0.6247, 0.3661, 0.0455], ["Si", 0.6121, 0.8723, 0.042], ["Si", 0.2708, 0.9786, 0.9936], ["Si", 0.2317, 0.5118, 0.0035], ["Si", 0.7245, 0.0046, 0.003], ["Si", 0.7546, 0.4662, 0.0024], ["Ge", 0.9765, 0.2709, 0.0045], ["Ge", 0.033, 0.7306, 0.0015], ["Ge", 0.5287, 0.2259, 0.9982], ["Ge", 0.471, 0.7597, 0.9963], ["O", 0.8768, 0.0331, 0.5812], ["Pr", 0.1383, 0.281, 0.75], ["O", 0.49, 0.8277, 0.7014], ["O", 0.2196, 0.0452, 0.9535], ["Pr", 0.6632, 0.5195, 0.6747], ["O", 0.2419, 0.1117, 0.8265], ["Pr", 0.1893, 0.9521, 0.8809], ["O", 0.1063, 0.5186, 0.6186], ["O", 0.5755, 0.9663, 0.8215], ["Si", 0.9683, 0.981, 0.6168], ["O", 0.3934, 0.9697, 0.8849], ["Si", 0.4652, 0.3282, 0.6838], ["O", 0.5849, 0.5754, 0.6075], ["O", 0.8588, 0.5963, 0.7917], ["O", 0.5313, 0.2508, 0.5253], ["O", 0.8265, 0.8564, 0.5353], ["Pr", 0.4651, 0.894, 0.5489], ["O", 0.5787, 0.0859, 0.672], ["O", 0.3009, 0.5333, 0.859], ["Si", 0.4709, 0.3559, 0.7681], ["O", 0.475, 0.2903, 0.9528], ["Si", 0.2002, 0.7948, 0.7705], ["O", 0.1276, 0.6053, 0.9936], ["O", 0.1358, 0.6238, 0.5294], ["O", 0.4924, 0.9551, 0.4835], ["Pr", 0.7575, 0.7282, 0.6054], ["Pr", 0.0516, 0.7467, 0.6911], ["Si", 0.6358, 0.1826, 0.6425], ["O", 0.6804, 0.8948, 0.746], ["Si", 0.975, 0.4639, 0.6085], ["O", 0.4514, 0.4733, 0.6836], ["O", 0.93, 0.035, 0.9232], ["Si", 0.7616, 0.5404, 0.9179], ["Si", 0.2338, 0.4006, 0.8575], ["O", 0.9807, 0.4556, 0.5572], ["Pr", 0.6412, 0.5976, 0.8111], ["O", 0.7034, 0.7528, 0.673], ["Si", 0.909, 0.7889, 0.5017], ["O", 0.0487, 0.826, 0.5029], ["O", 0.5472, 0.2809, 0.8031], ["O", 0.4019, 0.047, 0.7699], ["Pr", 0.4709, 0.4899, 0.9195], ["O", 0.8669, 0.5476, 0.6237], ["O", 0.7096, 0.9827, 0.9005], ["O", 0.9028, 0.1944, 0.8545], ["O", 0.9221, 0.8571, 0.6362], ["O", 0.1923, 0.0798, 0.7416], ["Si", 0.7646, 0.9749, 0.5562], ["O", 0.6118, 0.1552, 0.5941], ["O", 0.8704, 0.8136, 0.8989], ["Si", 0.6515, 0.2057, 0.5489], ["Si", 0.6375, 0.3314, 0.8408], ["Pr", 0.9604, 0.419, 0.8434], ["O", 0.8699, 0.6107, 0.9416], ["O", 0.8135, 0.4203, 0.8974], ["O", 0.5683, 0.4451, 0.859], ["O", 0.7959, 0.0308, 0.7997], ["O", 0.3609, 0.2352, 0.6783], ["Si", 0.1727, 0.7583, 0.5145], ["Pr", 0.7986, 0.2541, 0.7511], ["O", 0.955, 0.2648, 0.7009], ["Si", 0.9528, 0.7012, 0.9156], ["O", 0.2271, 0.9072, 0.7994], ["Si", 0.215, 0.8688, 0.5998], ["O", 0.0122, 0.4622, 0.4815], ["O", 0.5212, 0.4414, 0.4757], ["O", 0.2928, 0.4576, 0.9627], ["O", 0.993, 0.638, 0.8734], ["Pr", 0.3935, 0.0244, 0.6956], ["O", 0.8489, 0.8031, 0.4575], ["O", 0.3414, 0.5812, 0.6074], ["O", 0.4388, 0.4555, 0.55], ["O", 0.7768, 0.2081, 0.6536], ["O", 0.7058, 0.0785, 0.5281], ["O", 0.7284, 0.802, 0.818], ["Si", 0.8889, 0.5204, 0.75], ["O", 0.752, 0.3726, 0.814], ["O", 0.6864, 0.6269, 0.8888], ["O", 0.6425, 0.2223, 0.8721], ["O", 0.4861, 0.4972, 0.7745], ["O", 0.6495, 0.1164, 0.9811], ["O", 0.9484, 0.0516, 0.4855], ["O", 0.7876, 0.9093, 0.9712], ["Si", 0.9242, 0.0905, 0.8203], ["O", 0.9642, 0.3236, 0.6215], ["Pr", 0.9327, 0.7782, 0.8229], ["O", 0.001, 0.9775, 0.8357], ["O", 0.3364, 0.3194, 0.763], ["Si", 0.6253, 0.794, 0.7139], ["O", 0.2733, 0.6805, 0.7916], ["O", 0.1016, 0.9579, 0.5989], ["O", 0.115, 0.6368, 0.4404], ["O", 0.6806, 0.4999, 0.9594], ["O", 0.4582, 0.6957, 0.8437], ["O", 0.2719, 0.7697, 0.4787], ["O", 0.1279, 0.3889, 0.8919], ["Pr", 0.227, 0.2647, 0.9399], ["O", 0.5465, 0.3094, 0.7268], ["Si", 0.829, 0.9367, 0.9226], ["O", 0.4748, 0.6975, 0.5521], ["O", 0.1604, 0.3855, 0.8154], ["Si", 0.2184, 0.6031, 0.631], ["O", 0.6321, 0.1388, 0.4466], ["O", 0.2395, 0.8314, 0.5513], ["O", 0.9645, 0.4076, 0.7671], ["O", 0.3666, 0.8761, 0.9811], ["Si", 0.4519, 0.366, 0.5104], ["O", 0.337, 0.3131, 0.8764], ["O", 0.06, 0.7689, 0.7656], ["Pr", 0.8103, 0.2051, 0.918], ["O", 0.8268, 0.3022, 0.4616], ["O", 0.906, 0.6505, 0.5191], ["O", 0.2204, 0.604, 0.6804], ["O", 0.025, 0.2459, 0.9543], ["O", 0.9691, 0.1658, 0.7805], ["O", 0.6436, 0.6373, 0.4494], ["O", 0.0409, 0.7688, 0.9474], ["Si", 0.6898, 0.9273, 0.7961], ["Si", 0.9215, 0.2242, 0.6556], ["Pr", 0.4533, 0.1233, 0.8441], ["Si", 0.316, 0.6704, 0.8418], ["O", 0.2323, 0.7592, 0.867], ["O", 0.7604, 0.2946, 0.5505], ["O", 0.3361, 0.9256, 0.6155], ["O", 0.9825, 0.095, 0.6471], ["Si", 0.0123, 0.5508, 0.5211], ["O", 0.1713, 0.7436, 0.6219], ["O", 0.9458, 0.5981, 0.7134], ["O", 0.7692, 0.4554, 0.731], ["O", 0.8478, 0.362, 0.9882], ["O", 0.1333, 0.1706, 0.4576], ["O", 0.2469, 0.8094, 0.7239], ["O", 0.3271, 0.315, 0.4888], ["O", 0.6625, 0.9063, 0.5822], ["O", 0.6104, 0.6643, 0.7369], ["Pr", 0.9275, 0.244, 0.5151], ["Si", 0.4642, 0.5758, 0.5786], ["Pr", 0.3906, 0.6367, 0.7247], ["O", 0.5765, 0.3161, 0.6499], ["Si", 0.2631, 0.0429, 0.7829], ["Pr", 0.5545, 0.8417, 0.8878], ["O", 0.4994, 0.6995, 0.9471]]}, "structure_after_r2scan": {"lattice_angstrom": [[11.229, 0.0, 0.0], [0.0, 11.229, 0.0], [0.0, 0.0, 32.452]], "sites_fractional": [["Ge", 0.0204, 0.051, 0.4396], ["Ge", 0.2556, 0.2503, 0.4397], ["Ge", 0.0245, 0.5109, 0.4284], ["Ge", 0.2264, 0.7374, 0.4293], ["Ge", 0.5332, 0.018, 0.4361], ["Ge", 0.7353, 0.2361, 0.4223], ["Ge", 0.5404, 0.5206, 0.4315], ["Ge", 0.7368, 0.7314, 0.4232], ["Ge", 0.3798, 0.1209, 0.3944], ["Ge", 0.3791, 0.6232, 0.3925], ["Ge", 0.8806, 0.1213, 0.3858], ["Ge", 0.8754, 0.6125, 0.3857], ["Si", 0.1441, 0.3757, 0.3901], ["Si", 0.1241, 0.8944, 0.3941], ["Si", 0.628, 0.3802, 0.3845], ["Si", 0.6303, 0.8828, 0.3879], ["Si", 0.2508, 0.0034, 0.3484], ["Si", 0.2553, 0.5026, 0.3466], ["Si", 0.7539, 0.9986, 0.3447], ["Si", 0.75, 0.4967, 0.3431], ["Ge", 0.0072, 0.256, 0.3467], ["Ge", 0.0037, 0.758, 0.3486], ["Ge", 0.4962, 0.2512, 0.347], ["Ge", 0.5011, 0.7546, 0.3474], ["Ge", 0.1264, 0.1236, 0.3028], ["Ge", 0.3736, 0.3764, 0.3028], ["Ge", 0.1264, 0.6236, 0.3028], ["Ge", 0.3736, 0.8764, 0.3028], ["Ge", 0.6264, 0.1236, 0.3028], ["Ge", 0.8736, 0.3764, 0.3028], ["Ge", 0.6264, 0.6236, 0.3028], ["Ge", 0.8736, 0.8764, 0.3028], ["Ge", 0.0014, 0.9986, 0.2586], ["Ge", 0.2486, 0.2514, 0.2586], ["Ge", 0.0014, 0.4986, 0.2586], ["Ge", 0.2486, 0.7514, 0.2586], ["Ge", 0.5014, 0.9986, 0.2586], ["Ge", 0.7486, 0.2514, 0.2586], ["Ge", 0.5014, 0.4986, 0.2586], ["Ge", 0.7486, 0.7514, 0.2586], ["Ge", 0.3736, 0.1236, 0.2153], ["Ge", 0.3736, 0.6236, 0.2153], ["Ge", 0.8736, 0.1236, 0.2153], ["Ge", 0.8736, 0.6236, 0.2153], ["Si", 0.1264, 0.3764, 0.2153], ["Si", 0.1264, 0.8764, 0.2153], ["Si", 0.6264, 0.3764, 0.2153], ["Si", 0.6264, 0.8764, 0.2153], ["Si", 0.2486, 0.9986, 0.173], ["Si", 0.2486, 0.4986, 0.173], ["Si", 0.7486, 0.9986, 0.173], ["Si", 0.7486, 0.4986, 0.173], ["Ge", 0.0014, 0.2514, 0.173], ["Ge", 0.0014, 0.7514, 0.173], ["Ge", 0.5014, 0.2514, 0.173], ["Ge", 0.5014, 0.7514, 0.173], ["Ge", 0.1264, 0.1236, 0.1298], ["Ge", 0.3736, 0.3764, 0.1298], ["Ge", 0.1264, 0.6236, 0.1298], ["Ge", 0.3736, 0.8764, 0.1298], ["Ge", 0.6264, 0.1236, 0.1298], ["Ge", 0.8736, 0.3764, 0.1298], ["Ge", 0.6264, 0.6236, 0.1298], ["Ge", 0.8736, 0.8764, 0.1298], ["Ge", 0.0038, 0.9961, 0.0844], ["Ge", 0.2503, 0.2485, 0.0841], ["Ge", 0.9958, 0.5039, 0.0852], ["Ge", 0.2499, 0.752, 0.0851], ["Ge", 0.4946, 0.0001, 0.0854], ["Ge", 0.7525, 0.2454, 0.0871], ["Ge", 0.4996, 0.4989, 0.0857], ["Ge", 0.7458, 0.7511, 0.0831], ["Ge", 0.3716, 0.1189, 0.0375], ["Ge", 0.371, 0.6202, 0.0418], ["Ge", 0.8691, 0.1137, 0.0422], ["Ge", 0.8655, 0.6208, 0.0371], ["Si", 0.1221, 0.3766, 0.0445], ["Si", 0.1342, 0.8804, 0.0396], ["Si", 0.6223, 0.3656, 0.0468], ["Si", 0.609, 0.8719, 0.0421], ["Si", 0.2672, 0.9805, 0.9923], ["Si", 0.2298, 0.5112, 0.0026], ["Si", 0.721, 0.0056, 0.0039], ["Si", 0.7522, 0.4617, 0.0032], ["Ge", 0.9745, 0.2686, 0.0038], ["Ge", 0.0308, 0.7285, 0.0005], ["Ge", 0.5271, 0.2304, 0.9979], ["Ge", 0.4689, 0.763, 0.9945], ["O", 0.8412, 0.0139, 0.5862], ["Pr", 0.1193, 0.2632, 0.7549], ["O", 0.4625, 0.8219, 0.7016], ["O", 0.2144, 0.0451, 0.952], ["Pr", 0.6379, 0.5135, 0.677], ["O", 0.2048, 0.1094, 0.8166], ["Pr", 0.171, 0.9523, 0.8786], ["O", 0.0775, 0.5209, 0.6202], ["O", 0.5554, 0.9774, 0.8186], ["Si", 0.9374, 0.9729, 0.6213], ["O", 0.3699, 0.9903, 0.8791], ["Si", 0.4374, 0.3303, 0.6811], ["O", 0.5604, 0.5766, 0.6074], ["O", 0.8352, 0.5928, 0.7928], ["O", 0.5225, 0.2486, 0.5261], ["O", 0.8041, 0.8449, 0.5373], ["Pr", 0.4365, 0.8836, 0.5444], ["O", 0.554, 0.088, 0.6702], ["O", 0.2896, 0.5284, 0.8617], ["Si", 0.4574, 0.346, 0.7669], ["O", 0.4774, 0.2981, 0.9528], ["Si", 0.1713, 0.7781, 0.7731], ["O", 0.1305, 0.6086, 0.9913], ["O", 0.1192, 0.6253, 0.532], ["O", 0.481, 0.9525, 0.4811], ["Pr", 0.7258, 0.7204, 0.6061], ["Pr", 0.0292, 0.7361, 0.6926], ["Si", 0.6167, 0.1875, 0.6433], ["O", 0.6575, 0.8861, 0.7451], ["Si", 0.9493, 0.4616, 0.6087], ["O", 0.4259, 0.4756, 0.6823], ["O", 0.9133, 0.0294, 0.9221], ["Si", 0.7549, 0.5288, 0.9185], ["Si", 0.2182, 0.3984, 0.8568], ["O", 0.9649, 0.4517, 0.5575], ["Pr", 0.6188, 0.5862, 0.811], ["O", 0.6732, 0.7394, 0.6733], ["Si", 0.8906, 0.7846, 0.5032], ["O", 0.0288, 0.8261, 0.5057], ["O", 0.5549, 0.2738, 0.7971], ["O", 0.373, 0.0226, 0.7659], ["Pr", 0.4698, 0.4973, 0.9192], ["O", 0.8373, 0.543, 0.6218], ["O", 0.6907, 0.9729, 0.9028], ["O", 0.8849, 0.1871, 0.8523], ["O", 0.8992, 0.8486, 0.6426], ["O", 0.1681, 0.0624, 0.7348], ["Si", 0.7357, 0.9629, 0.5569], ["O", 0.6155, 0.158, 0.5947], ["O", 0.8535, 0.8062, 0.8995], ["Si", 0.6449, 0.1994, 0.5474], ["Si", 0.6243, 0.3226, 0.8403], ["Pr", 0.9451, 0.4208, 0.8438], ["O", 0.8643, 0.6022, 0.9403], ["O", 0.8061, 0.4063, 0.9], ["O", 0.5436, 0.431, 0.8566], ["O", 0.7837, 0.0101, 0.7995], ["O", 0.3314, 0.2382, 0.6791], ["Si", 0.1534, 0.7606, 0.5172], ["Pr", 0.783, 0.253, 0.7532], ["O", 0.9423, 0.2633, 0.7035], ["Si", 0.942, 0.6968, 0.9144], ["O", 0.1968, 0.8961, 0.7996], ["Si", 0.1886, 0.8696, 0.6033], ["O", 0.0094, 0.4607, 0.4822], ["O", 0.516, 0.4399, 0.4768], ["O", 0.2907, 0.455, 0.962], ["O", 0.9788, 0.6379, 0.8709], ["Pr", 0.368, 0.0215, 0.6912], ["O", 0.8338, 0.8053, 0.4589], ["O", 0.3152, 0.5749, 0.6061], ["O", 0.4215, 0.4487, 0.5502], ["O", 0.751, 0.223, 0.6616], ["O", 0.6838, 0.0667, 0.5279], ["O", 0.6903, 0.7954, 0.8191], ["Si", 0.866, 0.5146, 0.7515], ["O", 0.7423, 0.3736, 0.8176], ["O", 0.6738, 0.6042, 0.8878], ["O", 0.6236, 0.2115, 0.8703], ["O", 0.4575, 0.4874, 0.774], ["O", 0.6484, 0.1185, 0.9813], ["O", 0.9407, 0.0572, 0.4853], ["O", 0.7818, 0.9069, 0.9728], ["Si", 0.9077, 0.0794, 0.8198], ["O", 0.9398, 0.3229, 0.6235], ["Pr", 0.8972, 0.7774, 0.8235], ["O", 0.9843, 0.9682, 0.8368], ["O", 0.3331, 0.2816, 0.7724], ["Si", 0.5973, 0.7859, 0.7138], ["O", 0.2525, 0.6703, 0.7945], ["O", 0.0716, 0.9539, 0.6028], ["O", 0.1049, 0.6417, 0.4422], ["O", 0.6742, 0.4963, 0.9609], ["O", 0.446, 0.6892, 0.8439], ["O", 0.2561, 0.775, 0.4826], ["O", 0.1132, 0.3865, 0.8914], ["Pr", 0.2216, 0.2648, 0.9382], ["O", 0.5231, 0.3113, 0.7229], ["Si", 0.8134, 0.9298, 0.9233], ["O", 0.4466, 0.6888, 0.5499], ["O", 0.1453, 0.3907, 0.8142], ["Si", 0.1954, 0.5991, 0.6316], ["O", 0.6285, 0.1416, 0.4475], ["O", 0.2168, 0.8356, 0.5545], ["O", 0.9439, 0.402, 0.7688], ["O", 0.3657, 0.8805, 0.9797], ["Si", 0.4432, 0.3623, 0.5103], ["O", 0.315, 0.2995, 0.8727], ["O", 0.0315, 0.7514, 0.7691], ["Pr", 0.7887, 0.1953, 0.9154], ["O", 0.8264, 0.3129, 0.4566], ["O", 0.8903, 0.6439, 0.5176], ["O", 0.2, 0.5954, 0.6809], ["O", 0.0235, 0.2387, 0.9545], ["O", 0.9524, 0.1513, 0.7792], ["O", 0.6337, 0.6383, 0.4502], ["O", 0.0306, 0.7655, 0.9459], ["Si", 0.665, 0.9214, 0.7949], ["Si", 0.8988, 0.2262, 0.6588], ["Pr", 0.4162, 0.1351, 0.8309], ["Si", 0.3031, 0.6652, 0.8437], ["O", 0.23, 0.7596, 0.8704], ["O", 0.7572, 0.2837, 0.5454], ["O", 0.3068, 0.9295, 0.6203], ["O", 0.9465, 0.0924, 0.6491], ["Si", 0.9989, 0.5485, 0.522], ["O", 0.15, 0.7415, 0.6243], ["O", 0.9172, 0.5878, 0.7132], ["O", 0.7433, 0.45, 0.7344], ["O", 0.8442, 0.358, 0.9883], ["O", 0.1252, 0.1705, 0.4569], ["O", 0.2168, 0.7926, 0.7264], ["O", 0.3213, 0.3104, 0.487], ["O", 0.6267, 0.8931, 0.5793], ["O", 0.5819, 0.657, 0.7376], ["Pr", 0.9265, 0.253, 0.5102], ["Si", 0.4403, 0.5709, 0.5782], ["Pr", 0.3657, 0.6337, 0.7259], ["O", 0.5465, 0.3172, 0.6465], ["Si", 0.2329, 0.0241, 0.777], ["Pr", 0.524, 0.8596, 0.8826], ["O", 0.4947, 0.706, 0.9447]]}, "definitions": "The barrier for holes is the channel's valence edge less the insulator's, and that for electrons is the insulator's conduction edge less the channel's. By our own rule, the glass's valence edge passes over one filled level for every 20 anions, which in oxides usually puts it 0.2 to 0.7 eV under the highest, and with nitrogen can put it further. Its conduction edge passes over up to as many empty levels that are spread over fewer than ten atoms.", "run_times": ["r²SCAN and HSE06 on the channel's crystal in our DFT code (8 atoms): 227 s on 16 vCPUs (AMD EPYC).", "melt, quench and vibrations of the glass with PET-MAD, 6 runs (112 atoms): 1,250 to 3,687 s each on 4 vCPUs (AMD EPYC, Intel Xeon).", "r²SCAN relaxation of the glass in our DFT code, 6 runs (112 atoms): 266 to 708 s each on 16 vCPUs (Intel Xeon).", "levels of the glass in our DFT code, once with HSE06 and twice with dielectric-dependent PBE0, 6 runs (112 atoms): 241 to 460 s each on 16 vCPUs (AMD EPYC, Intel Xeon).", "melt and quench of the insulator on the channel with PET-MAD, 10 runs (230 atoms): 433 to 1,594 s each on 16 vCPUs (AMD EPYC, Intel Xeon).", "r²SCAN relaxation of the stack in our DFT code, 10 runs (230 atoms): 248 to 857 s each on 16 vCPUs (AMD EPYC, Intel Xeon)."]}